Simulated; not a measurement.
{"formula": "C10H10N2S6Zn", "space_group": "C2/c", "property": "point defect", "of": {"defect": "N vacancy"}, "method": {"name": "r²SCAN+rVV10 supercell at one k-point, searched from several starting structures in PBEsol, corrected for its size, and set against HSE06's band edges", "program": "VASP 6.6.1, with our DFT code for the band edges and the permittivity, and pydefect 0.10.1 for the correction", "known_error": "Seven anion vacancies' levels were 0.6 eV from measured ones on average; formation energies were 0.5 eV off for Schottky and Frenkel pairs, nearly all in halides, and a like calculation of neutral oxygen vacancies was 0.8 eV off."}, "notes": ["Charges from +3 to −1 were calculated, in a supercell of 116 atoms whose images lie 8.9 Å apart. There, at one mean-value k-point, away from Γ, VASP relaxed eleven defect structures with PBEsol, and then, with r²SCAN+rVV10, the best at each charge that the defect held. A relaxation stops, often at its first step in the second functional, once it is predicted to gain under 4 meV more in the first or 8 meV in the second, and that gain is counted. One that runs out of steps may have up to 50 meV left. The size correction (after Kumagai and Oba) uses a static permittivity of 3.4 to 4.1 by axis.", "Only the nearest neighbours are listed, so longer bonds may be left out.", "The remaining notes are on the crystal's structure and ground state.", "In a crystal of molecules, the gap in r²SCAN+rVV10 was typically 35 to 45% narrower than by G₀W₀ in our tests."], "caution": "Some of these results are doubtful; see the notes after them.", "values": {"stable_charges": null, "transition_levels": null, "formation_energy_with_fermi_level_at_valence_band_top_eV": null, "formation_energy_with_fermi_level_in_mid_gap_eV": null}, "structure": {"cell": {"a": 13.258, "b": 8.854, "c": 14.413, "beta": 112.42}, "sites": [["N", "8f", 0.0204, 0.0766, 0.3672], ["H", "8f", 0.0563, 0.3547, 0.5836], ["H", "8f", 0.1248, 0.3258, 0.0598], ["H", "8f", 0.1416, 0.1428, 0.1941], ["H", "8f", 0.1827, 0.0216, 0.4393], ["H", "8f", 0.2128, 0.1973, 0.5829], ["Zn", "4e", 0, 0.9321, 0.25], ["C", "8f", 0.0464, 0.2776, 0.5223], ["C", "8f", 0.0541, 0.2614, 0.0563], ["C", "8f", 0.064, 0.1592, 0.132], ["C", "8f", 0.1175, 0.0922, 0.4432], ["C", "8f", 0.1335, 0.1907, 0.5221], ["S", "8f", 0.0841, 0.4581, 0.2666], ["S", "8f", 0.1554, 0.3719, 0.8667], ["S", "8f", 0.1632, 0.1862, 0.784]], "relaxed_in": "r²SCAN+rVV10", "starting_structure": "a measured one from the Crystallography Open Database"}, "ground_state": {"method": "r²SCAN+rVV10", "program": "our DFT code", "energy_above_hull_meV_per_atom": 187, "magnetic_order": "none"}, "notes_on_the_results": {"notes": ["The band edges are HSE06's, by our DFT code, 3.3 eV apart. Aligned by the mean electrostatic potential, HSE06's valence-band top lies 0.44 eV below r²SCAN+rVV10's, and its conduction-band bottom 0.39 eV above r²SCAN+rVV10's, whose gap is 2.47 eV with the supercell's settings. Unless it is said below, a deep level stays put while those edges move, so its depth changes by that edge's shift.", "The defect's levels aren't settled, since at a charge of +3 and +1 the whole cell rearranged.", "The study goes on without counting those runs of the defect, so none of the numbers below is settled. That leaves no calculated state at a charge of +3 and +1, though one there may be stable. It may lie far lower, so any formation energy below may be far too high, and any charge beyond those that were calculated is a guess. As the Fermi level rises through the gap, the defect's charge goes from 0 to −1. (0/−1) lies 1.68 eV above the valence-band top and 1.62 eV below the conduction-band bottom.", "At a charge of 0, with one unpaired electron and 67% of the atoms' spin on two C, its 2 nearest C (at first 1.34 Å away) move about 0.3 Å inwards, and two C have formed a bond of 1.36 Å. At a charge of −1, one H atom nearby moves 2.2 Å, and then has 1 C at 1.10 Å, while one other H atom moves 1.2 Å towards the site, and two C have formed a bond of 1.45 Å.", "Formation energy, not settled: 1.68 eV with the Fermi level in mid-gap (1.68 eV at the valence-band top and 0.06 eV at the conduction-band bottom), with a chemical potential, counted from the element at 0 K, of −0.96 eV for N, in equilibrium with elemental C, elemental S, solid CH₄ from the Materials Project and solid (NH₄)₂S₅ from the Materials Project. By these energies the crystal can't form from H₂ and N₂ at 1000 K and 1 bar (−0.71 eV for H and −1.03 eV for N), so, of the growths that its competing phases allow, the one that needs the least of those gases is taken, whether or not it is the best. These energies put the crystal 187 meV per atom above its competing phases of other formulas, so it is taken as level with them, which narrows the chemical potentials' range or fixes them.", "At a charge of −1 the defect can capture a hole from the valence-band top, which frees 1.68 eV. Its luminescence isn't settled, since its levels aren't, so these numbers are only for information. The atoms then move, by 13.3 amu^½ Å in mass-weighted distance, and give 0.37 eV to phonons, so the emission peaks at 1.31 eV. Of that relaxation, 0.07 eV is the correction for the cell's size, mostly for the ions' polarisation beyond it. The motion and its forces are only those within the cell. By the forces that set off that motion, the phonons' mean energy is 107 meV, and so the Huang–Rhys factor is 3.5. That makes the band 0.47 eV wide at half its height in the cold, and 0.47 eV at 300 K. The two states' parabolas cross 1.2 eV up, which is the classical barrier to capture without light. Any error in HSE06's gap passes into these energies.", "At a charge of +3 and +1 at least one starting structure didn't settle, or rearranged the whole cell, and is left out.", "These further numbers aren't settled. A state at a charge of +1 isn't counted, since the whole cell rearranged. If it is counted, then by r²SCAN+rVV10's own states, at +1, 0 and −1, (+1/0) lies 1.06 eV above the valence-band top.", "The remaining notes are on the crystal's structure and ground state.", "Its volume ends 5% smaller than in the measured structure from which it began. The calculation leaves out thermal and zero-point expansion."]}, "run_times": {"this_property": ["Our DFT code, r²SCAN single point, 2 runs (58 atoms): 8 s (15 k-points) and 11 s (63 k-points) on 16 vCPUs (AMD EPYC).", "Our DFT code, r²SCAN single point with band energies, 3 runs (58 atoms): from 9 s (30 k-points, bands at 4 k-points) to 18 s (15 k-points, bands at 53 k-points) on 16 vCPUs (AMD EPYC), summing to 41 s.", "Our DFT code, HSE06 single point with band energies (58 atoms, 15 k-points, bands at 2 k-points): 6.5 min on 32 vCPUs (Intel Xeon).", "Our DFT code, r²SCAN DFPT Γ-point phonons, permittivity and Born charges with their ground state (58 atoms, 24 k-points, further k-points of its own for the field's response): 3.2 min on 16 vCPUs (AMD EPYC).", "pydefect, finite-size charge corrections, 17 runs: 2 to 4 s each on 4 vCPUs, summing to 52 s.", "Its runs, timed or not, include those on the perfect crystal, and any on an element, but not those behind its hull of competing phases."]}}